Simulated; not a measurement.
{"formula": "Ag2PdIrF8", "space_group": "P-1", "property": "surface energy and band edges", "of": {"face": "(1 1 0)", "termination": "F, with F at 0.49 Å, F at 0.95 Å and AgF at 1.32 Å beneath it as cut"}, "method": {"name": "r²SCAN on a slab, with HSE06 for the band edges that are marked so", "program": "dft", "known_error": "Magnets with a gap are untested, and on ten faces of other crystals ionisation energies were on average 0.8 eV too low in r²SCAN and 0.4 eV off in HSE06, and up to 1.7 and 1.1 too low."}, "notes": ["The slab was started in the crystal's magnetic order, and no other was tried at the face.", "The moments are sizes, for each element's outermost atoms, however deep those lie. Each is within a sphere whose radius is about 0.4 of its atom's shortest bond, so a change in that bond at the face changes the value by that alone.", "The cut breaks 8.2 Ag–F (2.48 to 2.55 Å) bonds per nm², for the two new faces together.", "The slab's atoms weren't shaken in DFT, so any distortion that orders the orbitals at the face may have been missed. In our tests with a U on six faces whose ions have a choice of orbitals, shaking lowered two surface energies, by 12 and 23%.", "The slab is bare and stoichiometric. A learned potential (PET-OMat) chose its cut and starting positions, from which r²SCAN relaxed it, with its middle held. A reconstruction may have been missed.", "The values leave out spin–orbit coupling.", "The remaining notes are on the crystal's structure and ground state.", "The magnetic orders were compared without spin–orbit coupling, which is strong on Ir, and can change which is lowest.", "r²SCAN can choose the wrong magnetic order, or give one to a crystal that really has none."], "caution": "Some of these results are doubtful; see the notes after them.", "values": {"surface_energy_J_per_m2": 0.14, "ionisation_energy_eV": 6.79, "electron_affinity_eV": 6.4, "ionisation_energy_hse06_eV": 7.8, "electron_affinity_hse06_eV": 6.06, "gap_at_face_eV": 0.39, "tensile_surface_stress_averaged_over_directions_N_per_m": 0.5, "outer_atoms_move_out_from_slab_middle_A": {"F": -0.01}, "moment_within_spheres_of_topmost_atoms_μB": {"Ir": 0.47}, "their_moment_within_spheres_in_the_crystal_μB": {"Ir": 0.46}}, "structure": {"cell": {"a": 4.808, "b": 5.207, "c": 7.083, "alpha": 86.31, "beta": 89.76, "gamma": 86.41}, "sites": [["Ag", "2i", 0.4461, 0.5127, 0.7468], ["Pd", "1a", 0, 0, 0], ["Ir", "1b", 0, 0, 0.5], ["F", "2i", 0.1346, 0.1339, 0.7393], ["F", "2i", 0.1124, 0.291, 0.3424], ["F", "2i", 0.3071, 0.7342, 1.0094], ["F", "2i", 0.3451, 0.7976, 0.4657]], "relaxed_in": "r²SCAN", "starting_structure": "a calculated one from the Alexandria database", "slab": {"atoms": 120, "thickness_A": 18.2, "surface_cell": {"a": 6.86, "b": 14.17, "gamma": 87.4}}}, "ground_state": {"method": "r²SCAN", "program": "dft", "energy_above_hull_meV_per_atom": 25, "magnetic_order": "antiferromagnetic", "kind_of_order_is_decided_in_this_method": false}, "notes_on_the_results": {"notes": ["The face is weakly bound and r²SCAN lacks long-range dispersion forces, so its surface energy may be too low.", "The remaining notes are on the crystal's structure and ground state.", "The magnetic order is undecided, since the lowest states are too close to rank with confidence.", "The gap depends on the order: in r²SCAN and on the same k-points, another state, with a net moment of 1.0 μB per formula unit, has a gap that is 0.13 eV narrower.", "Without a U, the gap in r²SCAN of a compound with moments on an open d shell can be several times too narrow."]}, "run_times": {"this_property": ["The learned potential PET-OMat, first guess at the structure, which DFT may not use (24 atoms): 10 s on 4 vCPUs (Intel Xeon).", "The learned potential PET-OMat, screening and relaxations of candidate slabs, 4 runs: from 2.0 min (at most 96 atoms, 1 face) to 12 min (at most 96 atoms, 12 faces) on 16 vCPUs, summing to 23 min.", "r²SCAN relaxation in a fixed cell, 7 runs (spin-polarised, cell with vacuum): from 3.4 min (72 atoms, 9 k-points, 10 steps) to 14 min (120 atoms, 9 k-points, 15 steps) on 16 vCPUs (Intel Xeon), summing to 50 min.", "r²SCAN single point, 12 runs (spin-polarised): from 21 s (24 atoms, 112 k-points) to 8.6 min (120 atoms, 16 k-points, cell with vacuum) on 16 vCPUs, summing to 31 min.", "r²SCAN single point with band energies, 5 runs (spin-polarised): from 15 s (24 atoms, 3×3×3 k-mesh, bands at 1 k-point) to 8.1 min (96 atoms, 16 k-points, bands at 20 k-points, cell with vacuum) on 16 vCPUs, summing to 16 min.", "HSE06 single point with band energies (24 atoms, 3×3×3 k-mesh, bands at 6 k-points, spin-polarised): 76 s on 16 vCPUs (AMD EPYC).", "HSE06 single point, 2 runs (72 atoms, spin-polarised, cell with vacuum): 5.3 min (4 k-points) and 10 min (6 k-points) on 16 vCPUs (AMD EPYC).", "Together these used 37 vCPU-hours.", "These runs were for 4 cuts of its faces together."]}}